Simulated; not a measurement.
{"formula": "CoNi2Zn", "space_group": "Pmmm", "property": "plasma frequency and Fermi velocity", "method": {"name": "r²SCAN", "program": "The DFT code and BoltzTraP2 26.3.1", "known_error": "In our tests on 28 metals, its plasma frequencies missed the measured ones by 13% in the median and were mostly too high, most of all in the magnets Fe and FeSn, at 1.7 and 2.6 times the measured."}, "notes": ["BoltzTraP2 interpolated the bands from 665 irreducible k-points. The sums over the Fermi surface are at 300 K, without spin–orbit coupling. The plasma frequency is Drude's, unscreened. All electrons are taken to have one mean free path λ, which isn't calculated. Correlations that make electrons heavier are left out.", "These are the figures of the magnetic order that is given, and can change much with that order.", "The remaining notes are on the crystal's structure and ground state.", "r²SCAN puts the magnetic metals Cr, Fe and Co too low in energy beside many of their compounds, so one that has been made can seem unstable, most of all where that element is among its competing phases.", "r²SCAN can give a metal moments that are too large, or that the real one lacks, and can choose the wrong order."], "caution": "The crystal's structure or ground state is in some doubt; see the notes after the results.", "structure": {"cell": {"a": 2.54, "b": 3.458, "c": 5.094}, "sites": [["Co", "1a", 0, 0, 0], ["Ni", "2t", 0.5, 0.5, 0.2407], ["Zn", "1c", 0, 0, 0.5]], "relaxed_in": "r²SCAN", "starting_structure": "a calculated one from the Alexandria database"}, "values": {"plasma_frequency_eV": 6.03, "rms_fermi_velocity_1e5_m_per_s": 4.57, "resistivity_times_mean_free_path_1e-16_ohm_m2": 8.32, "lowest_plasma_frequency_eV": 5.41, "highest_plasma_frequency_eV": 6.56, "resistivity_times_mean_free_path_along_best_axis_1e-16_ohm_m2": 7.45, "resistivity_times_mean_free_path_along_worst_axis_1e-16_ohm_m2": 10.7, "spin_polarisation_of_current_percent": 55}, "ground_state": {"method": "r²SCAN", "program": "dft", "energy_above_hull_meV_per_atom": 72, "magnetic_order": "ferromagnetic", "kind_of_order_is_decided_in_this_method": false}, "notes_on_the_results": {"notes": ["The plasma frequency is 6.56 eV along b, 6.07 along a and 5.41 along c, with a root mean square of 6.03.", "The resistivity times λ is 7.45 × 10⁻¹⁶ Ω m² along a, 7.54 along b and 10.7 along c, with a harmonic mean of 8.32.", "The mean plasma frequency is 5.31 eV for the majority spin and 2.86 eV for the minority spin, which add in squares. In these sums the two spins have 0.13 and 0.61 states per eV and atom, with root-mean-square velocities of 9.54 and 2.39 × 10⁵ m/s. With one relaxation time, the current's spin polarisation is 55%, in favour of the majority spin.", "The remaining notes are on the crystal's structure and ground state.", "The magnetic order is undecided, since the lowest states are too close to rank with confidence."]}, "run_times": {"this_property": ["r²SCAN single point with band energies, 3 runs (4 atoms, 4,760 k-points, spin-polarised): from 20 s (bands at 272 k-points) to 30 s (bands at 665 k-points) on 16 vCPUs (Intel Xeon), summing to 77 s.", "BoltzTraP2, band interpolation and Boltzmann transport, 2 runs (4 atoms, 12 bands): 27 s (272 irreducible k-points) and 29 s (665 irreducible k-points) on 4 vCPUs (Intel Xeon).", "Together these used 24 vCPU-minutes."]}}